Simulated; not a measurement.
{"material": "Co/Pb", "family": "boundaries between two metals", "design": {"metal": "Pb", "partner": "Co"}, "subject": "The boundary between the closest-packed planes of two metals", "method": "The DFT code: r²SCAN with PAW at 420 eV and Gaussian smearing of 0.2 eV, extrapolated to none, with Fe, Co and Ni ferromagnetic. A periodic stack has five closest-packed layers of each metal, in the smallest cell of any rotation that matches within 3%, or else 5%. The learned potential PET-OMat picks the best of 16 translations and sets the stack's period, and DFT then relaxes the atoms. Co is fcc. The clean faces are slabs of eight layers.", "check_against_measurements": {"summary": "Seven pairs were compared with values from hot multilayers and particles: Ag/Ni (0.76 J/m² for epitaxial layers, Josell 1993, or 0.44, Lewis 2000, while ours is turned by 30°), Ag/Co and Ag/Fe (An 2002 and 2003), Al/Pb (Shi 2002), Cu/Co (Watanabe 2008), Cu/Fe (0.52 to 3.3, Monzen 2002 and others) and Cu/Mo (only the geometric mean of an estimate of 0.5 to 2.0, Yeom 2024). The change between two pairs was 0.19 J/m² off, against 0.51 for predicting no change, but for the two pairs that were measured lowest, ours were 4.0 and 2.1 times the values for the same planes. No pair with Au or an hcp metal was checked, and nor was the work of separation.", "properties": {"energy of the boundary between the two metals": {"bar": "missed, with an error of 0.58 in the logarithm of the ratio between two pairs, against a bar of 0.45 and 1.07 for predicting no change, though it met an easier bar of 0.30 J/m² in their difference", "least_change_taken_as_resolved": "0.3 J/m²"}}}, "limits": "The boundary is abrupt, clean and at 0 K, and whether the two metals would mix or react there isn't tested. Its rotation is the one that gives a small cell, which needn't be the lowest in energy, and a real film may choose another. The result is the mean of the stack's two boundaries.", "values": [{"property": "energy of the boundary between the two metals", "value": 1.006, "unit": "J/m²"}, {"property": "work of separation", "value": 1.702, "unit": "J/m²"}], "report": "Co is fcc, with neighbours 2.485 Å apart in its (111) plane, whose clean face costs 2.41 J/m². In the joint it has 1.91 µB an atom.\nPb is fcc, with neighbours 3.531 Å apart in its (111) plane, whose clean face costs 0.30 J/m².\nThe joint's cell sets 19 Co against 9 Pb in each of five layers. To fit, their closest-packed rows are turned 23° apart, and they share a mismatch of 2.2%. The learned potential PET-OMat found and first relaxed its structure, and r²SCAN in the DFT code relaxed its atoms further if its forces asked for that. The stack's period is the potential's, and DFT's stress corrects the energy for it.\nAt 0 K the boundary costs 1.01 J/m² over the equally strained crystals. Parting it into the two unstrained, clean faces takes 1.70 J/m².", "cells": [{"cell": "periodic stack of the two metals", "dft_version": "0.2.0", "k_mesh": [4, 4, 2], "energy_eV": -1023923.0312987757, "stress_GPa": [[-0.7428, 0.005, -0.0276], [0.005, -0.7471, -0.0093], [-0.0276, -0.0093, 0.0773]], "total_site_moment_bohr_magnetons": 181.51, "start_made_by": "relaxation in the learned potential PET-OMat", "start_angstrom": {"symbols": ["Co", "Co", "Co", "Co", "Co", "Co", "Co", "Co", "Co", "Co", "Co", "Co", "Co", "Co", "Co", "Co", "Co", "Co", "Co", "Co", "Co", "Co", "Co", "Co", "Co", "Co", "Co", "Co", "Co", "Co", "Co", "Co", "Co", "Co", "Co", "Co", "Co", "Co", "Co", "Co", "Co", "Co", "Co", "Co", "Co", "Co", "Co", "Co", "Co", "Co", "Co", "Co", "Co", "Co", "Co", "Co", "Co", "Co", "Co", "Co", "Co", "Co", "Co", "Co", "Co", "Co", "Co", "Co", "Co", "Co", "Co", "Co", "Co", "Co", "Co", "Co", "Co", "Co", "Co", "Co", "Co", "Co", "Co", "Co", "Co", "Co", "Co", "Co", "Co", "Co", "Co", "Co", "Co", "Co", "Co", "Pb", "Pb", "Pb", "Pb", "Pb", "Pb", "Pb", "Pb", "Pb", "Pb", "Pb", "Pb", "Pb", "Pb", "Pb", "Pb", "Pb", "Pb", "Pb", "Pb", "Pb", "Pb", "Pb", "Pb", "Pb", "Pb", "Pb", "Pb", "Pb", "Pb", "Pb", "Pb", "Pb", "Pb", "Pb", "Pb", "Pb", "Pb", "Pb", "Pb", "Pb", "Pb", "Pb", "Pb", "Pb"], "cell": [[10.711748, 0.0, 0.0], [5.355874, 9.276646, 0.0], [0.733419, -0.966425, 24.587815]], "positions": [[13.832075, 8.288786, 0.036578], [13.018816, 7.156745, 2.032177], [12.17382, 6.008735, 4.029629], [13.866596, 8.291669, 6.08184], [13.026382, 7.152561, 8.061106], [13.603815, 5.876293, 0.087252], [12.732601, 4.705012, 1.99045], [11.888793, 3.572201, 4.027208], [13.581119, 5.854122, 6.045755], [12.746549, 4.686729, 8.002015], [11.616177, 7.288838, 0.039375], [10.765806, 6.172652, 2.00634], [9.917401, 5.042245, 4.036645], [11.61578, 7.304389, 6.057538], [10.761663, 6.183324, 8.073852], [11.331454, 4.869501, -0.005733], [10.476231, 3.747917, 2.008688], [9.635797, 2.597736, 4.027294], [11.324929, 4.879512, 6.061449], [10.475594, 3.761987, 8.034334], [11.012586, 2.446088, 0.080834], [10.19981, 1.293483, 2.030116], [9.352931, 0.149673, 4.032863], [11.045154, 2.435147, 6.071026], [10.190802, 1.263349, 8.018002], [9.648123, 8.777335, 0.011415], [8.791158, 7.647449, 2.01814], [7.94701, 6.501628, 4.042131], [9.628994, 8.778246, 6.077463], [8.789936, 7.639352, 8.098391], [9.345844, 6.366651, 0.056998], [8.512067, 5.199406, 2.019109], [7.657321, 4.058707, 4.028691], [9.360131, 6.34764, 6.074846], [8.486548, 5.180118, 7.977291], [9.063584, 3.898344, 0.005308], [8.22498, 2.761102, 1.984026], [7.383115, 1.624204, 4.031118], [9.074092, 3.895818, 6.034799], [8.259109, 2.763874, 8.026038], [8.811437, 1.43205, 0.04125], [7.944489, 0.318707, 2.017363], [7.099616, -0.823307, 4.038357], [8.791299, 1.455985, 6.046843], [7.926379, 0.342714, 8.028058], [7.361124, 7.787388, 0.058437], [6.532275, 6.664241, 2.016219], [5.689855, 5.525232, 4.032223], [7.385843, 7.795338, 6.079539], [6.54105, 6.657039, 8.074835], [7.125865, 5.358148, 0.061971], [6.244575, 4.224092, 2.001123], [5.403812, 3.083771, 4.033298], [7.089147, 5.362004, 6.053869], [6.25605, 4.21119, 8.056468], [6.787552, 2.929602, 0.025107], [5.973122, 1.785049, 2.029877], [5.121581, 0.63777, 4.033491], [6.818228, 2.920513, 6.073115], [5.950665, 1.761801, 8.023357], [6.545096, 0.513342, 0.041913], [5.691489, -0.65769, 1.995427], [4.846917, -1.797262, 4.038154], [6.53725, 0.482265, 6.034916], [5.721949, -0.666994, 7.983005], [5.126596, 6.83698, 0.004145], [4.291624, 5.690123, 2.009292], [3.433053, 4.550138, 4.023161], [5.135086, 6.827931, 6.061798], [4.256093, 5.696265, 8.005546], [4.835931, 4.392429, -0.012023], [3.993845, 3.257232, 1.988802], [3.154177, 2.109968, 4.021181], [4.847764, 4.387926, 6.051163], [4.01643, 3.264319, 8.010337], [4.564541, 1.915566, 0.087544], [3.709077, 0.796924, 2.011951], [2.868867, -0.33549, 4.044112], [4.557722, 1.939406, 6.055738], [3.713347, 0.800172, 8.066949], [2.589665, 3.411201, -0.034549], [1.751237, 2.27372, 1.985217], [0.902329, 1.137418, 4.031453], [2.589874, 3.405181, 6.045676], [1.734835, 2.276963, 8.053176], [2.313751, 0.972281, -0.006579], [1.466245, -0.163095, 2.008921], [0.620067, -1.309181, 4.031031], [2.31449, 0.978429, 6.054613], [1.459894, -0.139545, 7.98432], [0.073555, 0.016189, 0.036125], [-0.792808, -1.145143, 1.987101], [-1.632952, -2.283811, 4.035479], [0.05322, -0.008842, 6.034241], [-0.762821, -1.152372, 8.03487], [21.336759, 14.691167, 10.473163], [19.444888, 13.770269, 13.454692], [17.667042, 12.733657, 16.317026], [21.215897, 14.798468, 19.177283], [19.260474, 13.700749, 22.141174], [19.359813, 11.686619, 10.464741], [17.657837, 10.665942, 13.466675], [15.873192, 9.634617, 16.325093], [19.442281, 11.706803, 19.147214], [17.786373, 10.529893, 22.145381], [17.605905, 8.431521, 10.510163], [15.854601, 7.578893, 13.482834], [14.068352, 6.558454, 16.323224], [17.650708, 8.592965, 19.178546], [15.839172, 7.54212, 22.203125], [17.731828, 14.917103, 10.475914], [15.891515, 13.756964, 13.486448], [14.110353, 12.73846, 16.32948], [17.644168, 14.814005, 19.176581], [15.829247, 13.660658, 22.182877], [15.938093, 11.690861, 10.452593], [14.093195, 10.677951, 13.461087], [12.30871, 9.662904, 16.32612], [15.879906, 11.697652, 19.180854], [14.127701, 10.696679, 22.199062], [14.064834, 8.608275, 10.451493], [12.298997, 7.596149, 13.478016], [10.513836, 6.563367, 16.339328], [14.086863, 8.617186, 19.194689], [12.279193, 7.610734, 22.201907], [14.298083, 14.848271, 10.517364], [12.316262, 13.772356, 13.474707], [10.52822, 12.749635, 16.314575], [14.088666, 14.799193, 19.20078], [12.219377, 13.872577, 22.175698], [12.36457, 11.736827, 10.45124], [10.527876, 10.697956, 13.474877], [8.734414, 9.647277, 16.325955], [12.322134, 11.715494, 19.171566], [10.580788, 10.857424, 22.140216], [10.398472, 8.743173, 10.509593], [8.735746, 7.586356, 13.507727], [6.938262, 6.545264, 16.335034], [10.520604, 8.627696, 19.18836], [8.848367, 7.601664, 22.185986]]}, "relaxed_by_dft_angstrom": {"symbols": ["Co", "Co", "Co", "Co", "Co", "Co", "Co", "Co", "Co", "Co", "Co", "Co", "Co", "Co", "Co", "Co", "Co", "Co", "Co", "Co", "Co", "Co", "Co", "Co", "Co", "Co", "Co", "Co", "Co", "Co", "Co", "Co", "Co", "Co", "Co", "Co", "Co", "Co", "Co", "Co", "Co", "Co", "Co", "Co", "Co", "Co", "Co", "Co", "Co", "Co", "Co", "Co", "Co", "Co", "Co", "Co", "Co", "Co", "Co", "Co", "Co", "Co", "Co", "Co", "Co", "Co", "Co", "Co", "Co", "Co", "Co", "Co", "Co", "Co", "Co", "Co", "Co", "Co", "Co", "Co", "Co", "Co", "Co", "Co", "Co", "Co", "Co", "Co", "Co", "Co", "Co", "Co", "Co", "Co", "Co", "Pb", "Pb", "Pb", "Pb", "Pb", "Pb", "Pb", "Pb", "Pb", "Pb", "Pb", "Pb", "Pb", "Pb", "Pb", "Pb", "Pb", "Pb", "Pb", "Pb", "Pb", "Pb", "Pb", "Pb", "Pb", "Pb", "Pb", "Pb", "Pb", "Pb", "Pb", "Pb", "Pb", "Pb", "Pb", "Pb", "Pb", "Pb", "Pb", "Pb", "Pb", "Pb", "Pb", "Pb", "Pb"], "cell": [[10.711748, 0.0, 0.0], [5.355874, 9.276646, 0.0], [0.733419, -0.966425, 24.587815]], "positions": [[13.837975, 8.285026, -0.02216], [13.01938, 7.155611, 2.008155], [12.171423, 6.012148, 4.028744], [13.870066, 8.295627, 6.095866], [13.026208, 7.158721, 8.118021], [13.596893, 5.868752, 0.042298], [12.736645, 4.708795, 1.97511], [11.890163, 3.57417, 4.031272], [13.578152, 5.853502, 6.069071], [12.746613, 4.694203, 8.057739], [11.617585, 7.289557, -0.016245], [10.762802, 6.170992, 1.982236], [9.920493, 5.040184, 4.037322], [11.613416, 7.309806, 6.078928], [10.76273, 6.18766, 8.129677], [11.328987, 4.865636, -0.060652], [10.47832, 3.742383, 1.988026], [9.634137, 2.59704, 4.026702], [11.32869, 4.881094, 6.085159], [10.474043, 3.762487, 8.090167], [11.02417, 2.44025, 0.03475], [10.201063, 1.292977, 2.004665], [9.351067, 0.154267, 4.033243], [11.03981, 2.436923, 6.084572], [10.195154, 1.268494, 8.075718], [9.651959, 8.779195, -0.045788], [8.790966, 7.647399, 1.994095], [7.945434, 6.503595, 4.038051], [9.63338, 8.77863, 6.093849], [8.787609, 7.639028, 8.154682], [9.346121, 6.357602, 0.001344], [8.514109, 5.19885, 1.995627], [7.658236, 4.058861, 4.025654], [9.356281, 6.34341, 6.089939], [8.492757, 5.186088, 8.018005], [9.065114, 3.891952, -0.051123], [8.22168, 2.756318, 1.970489], [7.385163, 1.620763, 4.031228], [9.073297, 3.896511, 6.057795], [8.253387, 2.768462, 8.08601], [8.81074, 1.437179, -0.015704], [7.945211, 0.31772, 1.989651], [7.102336, -0.82176, 4.039666], [8.790908, 1.457525, 6.075431], [7.925948, 0.339004, 8.087095], [7.371677, 7.788659, 0.000877], [6.532426, 6.662521, 1.990468], [5.689736, 5.526241, 4.031821], [7.382068, 7.800321, 6.093536], [6.540905, 6.654193, 8.130077], [7.120766, 5.362031, 0.006305], [6.248112, 4.227698, 1.97801], [5.406804, 3.086423, 4.037822], [7.09126, 5.361522, 6.072514], [6.259886, 4.208948, 8.112933], [6.789643, 2.92853, -0.030776], [5.9735, 1.784837, 2.006998], [5.122654, 0.64077, 4.033734], [6.818372, 2.914978, 6.087458], [5.950348, 1.762395, 8.079556], [6.540219, 0.507501, -0.015835], [5.697139, -0.660925, 1.982357], [4.845944, -1.798442, 4.033785], [6.535968, 0.482356, 6.060982], [5.712155, -0.661788, 8.029775], [5.123248, 6.840203, -0.052056], [4.288285, 5.690441, 1.988709], [3.435199, 4.549431, 4.027041], [5.131602, 6.824715, 6.085514], [4.259795, 5.691212, 8.060962], [4.836212, 4.394267, -0.067072], [3.997648, 3.252027, 1.973369], [3.152684, 2.109065, 4.020057], [4.848008, 4.389764, 6.075655], [4.00798, 3.263403, 8.067564], [4.566026, 1.924388, 0.044319], [3.713352, 0.798453, 1.991311], [2.871134, -0.333143, 4.04551], [4.554742, 1.944044, 6.078487], [3.70922, 0.802211, 8.124752], [2.591212, 3.409931, -0.08953], [1.746964, 2.272116, 1.970079], [0.902096, 1.135088, 4.03193], [2.589666, 3.404848, 6.07001], [1.731662, 2.273968, 8.112018], [2.318124, 0.969273, -0.062684], [1.468862, -0.168512, 1.985631], [0.61769, -1.310371, 4.02691], [2.311046, 0.976706, 6.07569], [1.457503, -0.14769, 8.027078], [0.073162, 0.014529, -0.019706], [-0.793278, -1.140343, 1.974718], [-1.633451, -2.28324, 4.038108], [0.05156, -0.009307, 6.057665], [-0.764446, -1.151551, 8.09211], [21.374798, 14.677703, 10.505126], [19.438281, 13.773878, 13.491835], [17.669189, 12.735763, 16.318704], [21.21719, 14.796127, 19.126038], [19.277173, 13.690001, 22.099117], [19.331722, 11.668517, 10.503395], [17.653716, 10.660439, 13.523923], [15.875652, 9.634408, 16.326014], [19.445293, 11.707349, 19.095008], [17.78704, 10.541473, 22.102753], [17.608481, 8.440148, 10.548628], [15.852208, 7.570218, 13.531744], [14.069126, 6.549607, 16.322091], [17.66058, 8.588522, 19.121996], [15.841294, 7.596635, 22.136405], [17.725487, 14.970259, 10.506344], [15.894289, 13.761768, 13.535669], [14.110633, 12.746097, 16.332289], [17.642485, 14.809166, 19.125377], [15.828142, 13.621792, 22.14913], [15.897357, 11.723244, 10.513266], [14.093364, 10.6791, 13.535522], [12.306575, 9.662675, 16.326727], [15.886952, 11.694596, 19.126243], [14.082829, 10.675029, 22.135895], [14.106348, 8.632467, 10.517648], [12.294032, 7.600552, 13.533773], [10.511877, 6.559012, 16.337339], [14.089934, 8.617711, 19.118892], [12.325736, 7.580601, 22.140092], [14.281105, 14.849787, 10.557083], [12.316174, 13.774444, 13.525948], [10.525352, 12.752467, 16.31749], [14.096207, 14.795031, 19.164503], [12.171247, 13.895078, 22.145554], [12.35939, 11.678056, 10.514572], [10.520126, 10.704248, 13.52918], [8.735103, 9.646099, 16.325808], [12.327193, 11.723848, 19.121261], [10.580692, 10.847172, 22.098595], [10.389742, 8.720128, 10.554227], [8.731862, 7.585119, 13.55906], [6.941183, 6.539925, 16.334593], [10.528393, 8.631784, 19.128653], [8.878406, 7.627712, 22.147426]]}}], "run_times": ["r²SCAN equation of state in the DFT code, 2 runs (1 atoms): 15 to 20 s each on 16 vCPUs (Intel Xeon).", "search for the joint's structure with the learned potential PET-OMat (140 atoms): 38 s on 16 vCPUs (AMD EPYC).", "r²SCAN relaxation (140 atoms): 7,300 s on 60 vCPUs (AMD EPYC).", "r²SCAN energy of the strained crystal, 4 runs (1 atoms): 12 to 50 s each on 16 vCPUs (AMD EPYC, Intel Xeon).", "r²SCAN relaxation, 2 runs (8 atoms): 21 to 38 s each on 16 vCPUs (AMD EPYC)."]}